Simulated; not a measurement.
{"formula": "KAgPaTe3", "space_group": "Cmcm", "property": "refractive index and optical absorption", "method": {"name": "r²SCAN+rVV10 by independent particles, moved to HSE06's gap, without excitons, local fields, phonons or spin–orbit coupling", "program": "dft", "known_error": "We have no test on magnets, and in our tests on 54 other crystals with direct gaps over 1.2 eV, it missed the refractive index measured below the gap by 3% on average."}, "notes": ["Spin–orbit coupling, which is left out, splits a partly filled f shell, and may change the gap and this spectrum markedly.", "The onsets share the error of HSE06's gap. We have no test on such magnets, and in our tests on four magnetic dioxides of actinides HSE06 missed the measured gap by 0.3 eV on average.", "The remaining notes are on the crystal's structure and ground state.", "Few compounds of Pa have been made, so a missing competing phase is likelier than usual.", "A partly filled 5f shell has several states in r²SCAN, and a calculation can end in one that is up to 0.1 eV per atom above the lowest, with another gap and another ranking of the magnetic orders.", "With moments on an open 5f shell, the gap in r²SCAN+rVV10 was typically one to two thirds of HSE06's in our tests, both without spin–orbit coupling, which may narrow them.", "With spin–orbit coupling a gap in r²SCAN+rVV10 is usually too narrow, so it needn't be nearer the real one than the gap without.", "r²SCAN+rVV10 can choose the wrong magnetic order, or give one to a crystal that really has none."], "caution": "Some of these results are doubtful; see the notes after them.", "structure": {"cell": {"a": 4.473, "b": 15.305, "c": 11.553}, "sites": [["K", "4c", 0, 0.2458, 0.25], ["Ag", "4c", 0, 0.5348, 0.25], ["Pa", "4a", 0, 0, 0], ["Te", "4c", 0, 0.9237, 0.25], ["Te", "8f", 0, 0.3641, 0.5505]], "relaxed_in": "r²SCAN+rVV10", "starting_structure": "a calculated one from the Open Quantum Materials Database"}, "values": {"refractive_index_at_long_wavelengths": 2.57, "electronic_permittivity": 6.62, "refractive_index_at_589_nm": 2.83, "refractive_index_at_589_nm_by_polarisation": {"along a": 2.92, "along b": 2.62, "along c": 2.92}, "birefringence_at_long_wavelengths": 0.189, "birefringence_at_589_nm": 0.299, "abbe_number": null, "onset_of_direct_absorption_at_1_per_μm_eV": 2.13, "onset_above_band_gap_eV": 0.23, "onset_of_direct_absorption_at_10_per_μm_eV": 3.2, "direct_absorption_at_589_nm_per_μm": 0.84, "efficiency_of_an_ideal_solar_cell_0.5_μm_thick_by_direct_absorption_percent": 14.3}, "ground_state": {"method": "r²SCAN+rVV10", "program": "dft", "energy_above_hull_meV_per_atom": 0, "magnetic_order": "antiferromagnetic"}, "notes_on_the_results": {"notes": ["Every transition is moved up by 1.18 eV, which makes the least direct gap 1.99 eV, as in HSE06. The band gap in HSE06 is 1.90 eV, and without phonons nothing is absorbed between the two.", "The transition across r²SCAN+rVV10's least direct gap is forbidden or nearly so: its Kane energy 2|p|²/m is under 0.01 eV. The first transition at that point whose mean Kane energy is 1 eV or more lies 2.25 eV higher.", "Some polarisation reaches 1 per μm at 2.01 eV, and at 2.79 eV all of them do, a spread of 0.78 eV. By axis, it is first reached at 2.14 eV along a, 2.65 eV along b and 2.01 eV along c. In between, the strongest absorption falls back to 0.43 per μm, at 2.32 eV.", "Up to 9 eV, the mean ε₂, smoothed by 0.1 eV, has peaks of 9.5 at 4.0 eV, 7.7 at 5.8 eV and 7.8 at 7.0 eV.", "Light of 589 nm lies above the direct gap, so the index there is the real part of a complex one, which we haven't tested and which can change fast with the wavelength. The mean index rises by 0.1537 from 656 to 486 nm, for an Abbe number of 11.9, which doesn't count, since the crystal absorbs at or near those wavelengths.", "Sunlight (AM1.5G) offers 16.9 mA/cm² above the band gap of 1.90 eV, of which a film 500 nm thick on a mirror, with no reflection at its front, absorbs 9.8 by direct transitions. With only the radiative loss of a perfect absorber with that gap, a film's efficiency would be 14.3%. That is as uncertain as the absorption near the edge.", "The shift exceeds the gap that it corrects, so the strength of the absorption near the edge is uncertain. Where that absorption is strong, the index is uncertain too, even at long wavelengths. In a magnet one shift for all transitions is crude, and those within an ion's own shell, which colour many such crystals, are missing. With Pa, spin–orbit coupling could lower the edge by anything from almost nothing to about 1.2 eV, and no value from this spectrum is corrected for that. If p, d or f levels of Pa and Te form a band edge, spin–orbit coupling mixes them, which can brighten a weak or forbidden transition, though not one that parity forbids, and can shrink the spread between polarisations. r²SCAN+rVV10 misplaces the f levels of Pa, so the transitions from or to them are unreliable.", "The remaining notes are on the crystal's structure and ground state.", "The ground state's moments on protactinium are the spins alone, without the orbital moments that spin–orbit coupling brings. The real moments on protactinium, and their order, may be quite different, or they may vanish.", "The ground state's band edges weren't searched for again with spin–orbit coupling, so its gap with that may be too wide."]}, "run_times": {"this_property": ["HSE06 single point with band energies, 2 runs (24 atoms, 12 k-points, bands at 7 k-points, spin-polarised): 22 to 26 min each on 32 vCPUs (Intel Xeon).", "PBEsol+U single point, 2 runs (24 atoms, 4 k-points, spin-polarised): 37 s to 9.6 min each on 4 vCPUs (Intel Xeon).", "PBEsol+U search for the lowest filling of the orbitals (24 atoms, 4 k-points, spin-polarised, light settings): 5.7 min on 4 vCPUs (Intel Xeon).", "r²SCAN+rVV10 single point with independent-particle optics, 2 runs (24 atoms, 60 k-points, spin-polarised): 14 min (1 k-point for the optics, 87 empty bands) and 67 min (184 empty bands, k·p interpolation between the k-points) on 32 vCPUs (Intel Xeon).", "Together these used 70 vCPU-hours."]}}